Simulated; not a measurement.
{"formula": "HfMnGe", "space_group": "P4/nmm", "property": "magnetic moments under pressure", "method": {"name": "r²SCAN, from cells of slightly less and more volume with the shape and atoms relaxed, at 0 K", "program": "dft", "known_error": "In our tests of r²SCAN on three strongly magnetic metals, the net moment's fall with pressure was within 12% of the measured one in two of them, but three times too small in YFe₂, and in 29 crystals whose d ln m/d ln V was 1 or more, another meta-GGA found no magnetic order in half, and typically differed by a factor of two in the rest."}, "notes": ["r²SCAN can give V, Cr or Mn moments that are too large, or that the real metal lacks, and may then make it far too soft. In one test, on ten metals in which a third or more of the atoms were of those elements and had at least 1 μB, three bulk moduli were 24 to 43% below the measured ones, and the rest within 18%.", "The values leave out spin–orbit coupling.", "The remaining notes are on the crystal's structure and ground state.", "r²SCAN can give a metal moments that are too large, or that the real one lacks, and can choose the wrong order.", "r²SCAN's large moments on Mn made several metals' volumes over 5% too large in our tests."], "caution": "The crystal's structure or ground state is in some doubt; see the notes after the results.", "values": {"log_moment_slope_with_log_volume": 2.46, "hydrostatic_bulk_modulus_GPa": 74.8}, "structure": {"origin_choice": 2, "cell": {"a": 3.817, "c": 6.898}, "sites": [["Hf", "2c", 0.25, 0.25, 0.3442], ["Mn", "2a", 0.75, 0.25, 0], ["Ge", "2c", 0.25, 0.25, 0.7444]], "relaxed_in": "r²SCAN", "starting_structure": "a calculated one from the Alexandria database"}, "ground_state": {"method": "r²SCAN", "program": "dft", "energy_above_hull_meV_per_atom": 53, "magnetic_order": "ferromagnetic", "kind_of_order_is_decided_in_this_method": false}, "notes_on_the_results": {"notes": ["With 0.5% less and more volume (steps of 0.005 in ln V), and the shape and atoms relaxed, in the same magnetic order, the pressure changes by +0.370 and −0.378 GPa, which is a bulk modulus of 74.8 GPa. Each 1% of volume changes a by 0.33% and c by 0.34%.", "The integral of the spin density's size, which is 1.30 μB per atom, changes by −1.28% when squeezed and by +1.18% when stretched, so d ln m/d ln V is 2.46. The net moment changes by −0.0488 and +0.0498 μB per formula unit.", "The usual steps of 2%, with a looser tolerance on the forces, were set aside, since their modulus differed from the one that their energies imply. The cause may be numerical, but these results may also hold only for small changes of volume.", "Its elastic constants, which are themselves uncertain, give a hydrostatic bulk modulus that differs by over 5%, so the modulus and any slopes are rough.", "The three cells that give the values were all relaxed in the DFT code. The run times, inputs and messages also cover those of the larger steps.", "The remaining notes are on the crystal's structure and ground state.", "The crystal lies 53 meV per atom above another structure of this formula, one from the Materials Project in space group P-62m.", "The magnetic order is undecided, since the lowest states are too close to rank with confidence."]}, "run_times": {"this_property": ["r²SCAN relaxation in a fixed cell, 7 runs (6 atoms, 810 k-points, spin-polarised): from 11 s to 27 s (both of those: 4 steps) on 16 vCPUs, summing to 2.3 min.", "r²SCAN relaxation in a fixed cell, 5 runs (6 atoms, 810 k-points, spin-polarised): from 29 s (2 steps) to 60 s (4 steps) on 4 vCPUs (Intel Xeon), summing to 3.5 min.", "Together these used 52 vCPU-minutes."]}}